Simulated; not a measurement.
{"formula": "CrSbTe4", "space_group": "C2/m", "property": "relaxed structure and formation energy", "method": {"name": "r²SCAN+rVV10", "program": "dft", "known_error": "On layered crystals in our tests, it missed measured formation enthalpies by 0.08 eV per atom and volumes by 1.9% on average. Its competing phases and elements may have used any of our builds. Put on one zero, their energies agreed within 0.13 meV per atom in nine of ten, but about one magnetic run in fifty ended in another state."}, "notes": ["The values with spin–orbit coupling rest on a further run, with no atom moved and the spins started along c. All the others leave it out.", "The hull is built from a list of measured and predicted phases of these elements, in the same method. Most of those were relaxed by a learned potential and then loosely by DFT, which in a few left the potential's cell as it was.", "In our tests the cohesive energies of 22 transition metals missed by 0.4 eV per atom on average, and a compound carries its elements' errors in proportion.", "The states at the Fermi level are averaged over about 0.1 eV.", "A label such as Te1 counts that element's sites, in the structure's order.", "Our list of phases has no other structure of this formula, so none was compared.", "r²SCAN+rVV10 can give a metal moments that are too large, or that the real one lacks, and can choose the wrong order."], "structure": {"cell": {"a": 13.633, "b": 4.036, "c": 7.264, "beta": 119.93}, "sites": [["Cr", "2a", 0, 0, 0], ["Sb", "2d", 0, 0.5, 0.5], ["Te", "4i", 0.1409, 0, 0.8303], ["Te", "4i", 0.3727, 0, 0.7314]], "relaxed_in": "r²SCAN+rVV10", "before_relaxation": {"source": "a calculated one from the Alexandria database", "space_group": "C2/m", "cell": {"a": 13.963, "b": 3.947, "c": 7.362, "beta": 116.98}, "sites": [["Cr", "2a", 0, 0, 0], ["Sb", "2d", 0, 0.5, 0.5], ["Te", "4i", 0.1341, 0, 0.8253], ["Te", "4i", 0.3775, 0, 0.7455]]}}, "values": {"formation_energy_eV_per_atom": -0.204, "energy_above_hull_meV_per_atom": 41, "cohesive_energy_eV_per_atom": 2.96, "band_gap_eV": 0.0, "states_at_fermi_level_per_eV_per_atom": 0.5, "unenhanced_sommerfeld_coefficient_mJ_per_K2_per_mol_of_atoms": 1.19, "density_g_per_cm3": 6.56, "volume_Å3_per_atom": 28.87, "magnetic_order": "antiferromagnetic", "kind_of_order_is_decided_in_this_method": true, "net_moment_μB_per_formula_unit": 0.0, "formation_energy_with_spin_orbit_eV_per_atom": -0.207, "band_gap_with_spin_orbit_eV": 0.0, "states_at_fermi_level_with_spin_orbit_per_eV_per_atom": 0.43, "dimensions_of_bonding": 2, "is_polar": false, "nearest_neighbours_Å": {"Cr–Te": 2.74, "Sb–Te": 2.96}, "neighbours": {"Cr": "6 Te (4 at 2.74 and 2 at 2.75 Å) [CrTe₆ octahedron, angles 85 to 95°]", "Sb": "6 Te (2 at 2.96 and 4 at 2.99 Å) [SbTe₆ octahedron, angles 82 to 98°]", "Te1": "1 Cr at 2.75 Å and 2 Sb at 2.99 Å", "Te2": "2 Cr at 2.74 Å and 1 Sb at 2.96 Å"}, "lowest_mixture_of_other_formulas": [{"formula": "Cr5Te8", "space_group": "C2/m", "share_of_atoms": 0.433, "formation_energy_eV_per_atom": -0.442, "structure_is_from": "the Materials Project"}, {"formula": "Sb2Te3", "space_group": "R-3m", "share_of_atoms": 0.417, "formation_energy_eV_per_atom": -0.128, "structure_is_from": "the Materials Project"}, {"formula": "Te", "share_of_atoms": 0.15}], "energy_above_that_mixture_meV_per_atom": 41}, "notes_on_the_results": {"notes": ["DFT reaches this structure both by itself and after a learned potential has taken the relaxation's first steps. No distortion of lower symmetry was looked for, except any that an order of spins or orbitals brings, so the crystal may be unstable against one.", "Through its 6 Te, Cr shares edges with 2 Cr and 4 Sb. Through its 6 Te, Sb shares edges with 4 Cr and 2 Sb.", "The strongest bonds, judged by their lengths, form layers, and the shortest contact between those is Te–Te at 3.42 Å.", "The formation energy is relative to antiferromagnetic bcc Cr, rhombohedral Sb and trigonal Te."]}, "run_times": {"relaxation_and_ground_state": ["The learned potential PET-OMat, first guess at the structure, which DFT may not use (6 atoms): 13 s on 4 vCPUs (AMD EPYC).", "r²SCAN+rVV10 single point, 3 runs (6 atoms): from 11 s (48 k-points, spin-polarised) to 13 s (288 k-points, light settings) on 4 vCPUs (AMD EPYC), summing to 36 s.", "r²SCAN+rVV10 single point, 8 runs (spin-polarised, light settings): from 6 s (6 atoms, 288 k-points) to 13 s (12 atoms, 144 k-points) on 16 vCPUs (AMD EPYC), summing to 82 s.", "r²SCAN+rVV10 relaxation, 6 runs (spin-polarised): from 10 s (6 atoms, 96 k-points, 6 steps) to 97 s (12 atoms, 240 k-points, 8 steps) on 16 vCPUs (AMD EPYC), summing to 3.9 min.", "r²SCAN+rVV10 single point with band energies (12 atoms, 240 k-points, bands at 189 k-points, spin-polarised): 37 s on 16 vCPUs (AMD EPYC).", "r²SCAN+rVV10 single point with density of states (12 atoms, 70 k-points, 560-point k-mesh for the density of states, spin-polarised): 21 s on 16 vCPUs (AMD EPYC).", "r²SCAN+rVV10+SOC single point with density of states (12 atoms, 70 k-points, 560-point k-mesh for the density of states): 1.8 min on 16 vCPUs (AMD EPYC).", "Together these used 2.2 vCPU-hours."]}}